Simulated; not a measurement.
{"formula": "HgTe", "space_group": "P3_221", "property": "shifts of the vibrations at Γ with pressure", "method": {"name": "harmonic modes at Γ, from force constants by displacements in r²SCAN+rVV10, in cells with 2% less and more volume, with the shape and atoms relaxed", "program": "The DFT code, with our own scripts for the modes and their slopes", "known_error": "In our tests on 14 insulators without moments, half of 62 measured slopes, all under 10 cm⁻¹ per GPa, were met within 0.4, and nine in ten within 1.1."}, "notes": ["A Grüneisen parameter is −d ln ν/d ln V, and a slope is that times the frequency over the bulk modulus, both at zero pressure and 0 K.", "Under 50 cm⁻¹ neither a Grüneisen parameter nor a slope counts as a value, since a small error in the forces can change them much.", "In our tests, two codes' Grüneisen parameters differed by up to 0.15 for lines above 170 cm⁻¹, and mostly by up to 0.4 for those from 90 to 150, and none under 90 was compared. For a line near 90 cm⁻¹ that pressure softens fast, they were −5.9 and −4.4.", "Polar modes are taken at their transverse frequencies.", "The values leave out spin–orbit coupling.", "The remaining notes are on the crystal's structure and ground state.", "Without spin–orbit coupling, a narrow gap in r²SCAN+rVV10 of a compound of Sb, Te, Hg or Tl can be too wide as well as too narrow."], "values": {"highest_mode_slope_cm-1_per_GPa": -0.8, "highest_mode_gruneisen_parameter": -0.13, "least_gruneisen_parameter_of_modes_from_50_cm-1": -0.9, "modes": [{"frequency_cm-1": 23, "symmetry": "A2", "allowed_in": "infrared", "gruneisen_parameter": null, "slope_cm-1_per_GPa": null, "kinetic_energy_and_motion": "Hg 78%, Te 22%"}, {"frequency_cm-1": 31, "symmetry": "A1", "allowed_in": "Raman", "gruneisen_parameter": null, "slope_cm-1_per_GPa": null, "kinetic_energy_and_motion": "Hg 99%"}, {"frequency_cm-1": 32, "symmetry": "E", "allowed_in": "Raman and infrared", "gruneisen_parameter": null, "slope_cm-1_per_GPa": null, "kinetic_energy_and_motion": "Hg 88%"}, {"frequency_cm-1": 58, "symmetry": "E", "allowed_in": "Raman and infrared", "gruneisen_parameter": 2.0, "slope_cm-1_per_GPa": 4.5, "kinetic_energy_and_motion": "Hg 85%, Te 15%"}, {"frequency_cm-1": 66, "symmetry": "A2", "allowed_in": "infrared", "gruneisen_parameter": 3.4, "slope_cm-1_per_GPa": 8.6, "kinetic_energy_and_motion": "Te 86%; stretches Hg–Te"}, {"frequency_cm-1": 69, "symmetry": "E", "allowed_in": "Raman and infrared", "gruneisen_parameter": 3.0, "slope_cm-1_per_GPa": 7.9, "kinetic_energy_and_motion": "Te 90%; stretches Hg–Te"}, {"frequency_cm-1": 103, "symmetry": "A1", "allowed_in": "Raman", "gruneisen_parameter": -0.9, "slope_cm-1_per_GPa": -3.7, "kinetic_energy_and_motion": "Te 99%"}, {"frequency_cm-1": 121, "symmetry": "E", "allowed_in": "Raman and infrared", "gruneisen_parameter": 0.0, "slope_cm-1_per_GPa": -0.1, "kinetic_energy_and_motion": "Te 94%"}, {"frequency_cm-1": 165, "symmetry": "E", "allowed_in": "Raman and infrared", "gruneisen_parameter": -0.3, "slope_cm-1_per_GPa": -1.6, "kinetic_energy_and_motion": "Hg 51%, Te 49%; stretches Hg–Te"}, {"frequency_cm-1": 172, "symmetry": "A2", "allowed_in": "infrared", "gruneisen_parameter": -0.13, "slope_cm-1_per_GPa": -0.8, "kinetic_energy_and_motion": "Te 53%, Hg 47%; stretches Hg–Te"}], "bulk_modulus_GPa": 26, "percent_change_of_axes_for_1_percent_of_volume": {"a": 0.41, "c": 0.18}}, "measured": ["Measured on HgTe (zincblende, F-43m): bulk modulus 43 GPa.", "Measured on HgTe (F-43m): bulk modulus 42.3 GPa."], "structure": {"cell": {"a": 4.558, "c": 10.284}, "sites": [["Hg", "3a", 0.3374, 0, "2/3"], ["Te", "3b", 0.4695, 0, "1/6"]], "relaxed_in": "r²SCAN+rVV10", "starting_structure": "a calculated one from the Materials Project"}, "ground_state": {"method": "r²SCAN+rVV10", "program": "dft", "energy_above_hull_meV_per_atom": 9, "magnetic_order": "none"}, "notes_on_the_results": {"notes": ["A separate calculation of its harmonic spectrum, by frozen waves, found no imaginary mode at its own wavevectors.", "The remaining notes are on the crystal's structure and ground state.", "The crystal lies 9 meV per atom above another structure of this formula, a measured one (COD 1537778) in space group F-43m."]}, "run_times": {"this_property": ["r²SCAN+rVV10 relaxation in a fixed cell, 5 runs (6 atoms, 243 k-points): from 9 s (1 step) to 14 s (4 steps) on 16 vCPUs, summing to 63 s.", "r²SCAN+rVV10 finite-difference Γ-point phonons with their ground state, 4 runs (6 atoms): from 42 s (144 k-points) to 2.2 min (605 k-points) on 16 vCPUs (AMD EPYC), summing to 7.0 min.", "Together these used 2.2 vCPU-hours."]}}